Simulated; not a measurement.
{"formula": "BaO", "space_group": "P6_3/mmc", "property": "point defect", "of": {"defect": "O vacancy"}, "method": {"name": "DD-RSH-CAM supercell at one k-point, with the atoms held where r²SCAN left them after a search in PBEsol, and corrected for its size", "program": "VASP 6.6.1, with our DFT code for the band gap and the permittivities, and pydefect 0.10.1 for the correction", "known_error": "Seven anion vacancies' levels were 0.2 eV from measured ones on average."}, "notes": ["Charges from +2 to 0 were calculated, in a supercell of 48 atoms whose images lie 10.1 Å apart. There, at one mean-value k-point, away from Γ, VASP relaxed six defect structures with PBEsol, and then, with r²SCAN, the best at each charge that the defect held. A relaxation stops, often at its first step in the second functional, once it is predicted to gain under 4 meV more in the first or 8 meV in the second, and that gain is counted. One that runs out of steps may have up to 50 meV left. The size correction (after Kumagai and Oba) uses a static permittivity of 16 to 38 by axis.", "In our tests on nine oxides of Zn, Cd or main-group metals, DD-RSH-CAM's gap was always wider than the measured one, by 0.7 eV on average. So this gap may be too wide, and levels may lie nearer one edge or both than is given.", "The remaining notes are on the crystal's structure and ground state.", "A real form can lie above another if it is made at high pressure or temperature. DFT can also misrank two forms, as r²SCAN puts rutile above anatase, and hcp Co above bcc.", "The gap in r²SCAN is typically 20 to 30% too narrow, by our tests."], "caution": "Some of these results are doubtful; see the notes after them.", "values": {"host_band_gap_eV": 4.94, "stable_charges": [2, 1, 0], "further_charges_may_be_stable": true, "transition_levels": [{"charges": "+2/+1", "above_valence_band_eV": 2.89, "below_conduction_band_eV": 2.05}, {"charges": "+1/0", "above_valence_band_eV": 4.13, "below_conduction_band_eV": 0.81}]}, "structure": {"cell": {"a": 3.787, "c": 6.616}, "sites": [["Ba", "2c", "1/3", "2/3", 0.25], ["O", "2a", 0, 0, 0]], "relaxed_in": "r²SCAN", "starting_structure": "a calculated one from the Materials Project"}, "ground_state": {"method": "r²SCAN", "program": "our DFT code", "energy_above_hull_meV_per_atom": 15, "magnetic_order": "none"}, "notes_on_the_results": {"notes": ["VASP then ran DD-RSH-CAM on three of the defect's structures and on the perfect cell, with the atoms held. Those are the states that were stable in r²SCAN or might become so, and the hybrid hasn't tested any other charge. The valence-band top is the perfect cell's highest level, moved by r²SCAN's step from its k-point to the true top, and the gap of 4.9 eV is DD-RSH-CAM's by our DFT code. DD-RSH-CAM's share of exact exchange falls from 100% at short range to 24% at long range, which is the inverse of the crystal's electronic permittivity, and is half way between at 0.4 Å.", "As the Fermi level rises through the gap, the defect's charge goes from +2 to +1, then 0. (+2/+1) lies 2.89 eV above the valence-band top and 2.05 eV below the conduction-band bottom. (+1/0) lies 4.13 eV above the valence-band top and 0.81 eV below the conduction-band bottom. No negative state was found to be stable in the gap.", "Counting from the valence-band top, the study from r²SCAN's energies, in HSE06's gap of 3.8 eV, has (+2/+1) at 2.14 eV; (+1/0) at 3.35 eV. That puts (+2/+1) 1.67 eV and (+1/0) 0.46 eV below HSE06's conduction-band bottom.", "At a charge of +2, its 6 nearest Ba (at first 2.74 Å away) move about 0.15 Å outwards, and its 2 nearest O (at first 3.31 Å away) move about 0.3 Å inwards. At a charge of +1, with one unpaired electron and 84% of the atoms' spin on six Ba, its 6 nearest Ba (at first 2.74 Å away) move about 0.1 Å outwards, and its 2 nearest O (at first 3.31 Å away) move about 0.1 Å inwards. At a charge of 0, its 6 nearest Ba (at first 2.74 Å away) move about 0.1 Å outwards, and its 2 nearest O (at first 3.31 Å away) move about 0.05 Å inwards.", "No run was made at a negative charge, since the search stops where PBEsol shows no level of the defect's own for more electrons, so such a state isn't ruled out.", "The remaining notes are on the crystal's structure and ground state.", "The crystal lies 15 meV per atom above another structure of this formula, a measured one (COD 9008599) in space group Fm-3m."]}, "run_times": {"this_property": ["Our DFT code, r²SCAN DFPT permittivity and Born charges with their ground state (4 atoms, 196 k-points, 196-point k-mesh for the density and further k-points of its own for the field's response): 11 s on 4 vCPUs (AMD EPYC).", "Our DFT code, RPA@r²SCAN dielectric matrix at one q-point with its ground state (4 atoms, 2×2×2 k-mesh, 738 empty bands, 150 eV screening cutoff): 7 s on 4 vCPUs (AMD EPYC).", "Our DFT code, DD-RSH-CAM single point (4 atoms, 144 k-points): 13 s on 16 vCPUs (AMD EPYC).", "Our DFT code, DD-RSH-CAM's screened stand-in single point with band energies (4 atoms, 144 k-points, bands at 1 k-point): 15 s on 16 vCPUs (AMD EPYC).", "Our DFT code, r²SCAN single point (4 atoms, 144 k-points): 4 s on 4 vCPUs (Intel Xeon).", "Our DFT code, HSE06 single point with band energies (4 atoms, 144 k-points, bands at 1 k-point): 7 s on 16 vCPUs (AMD EPYC).", "Our DFT code, r²SCAN single point with band energies (4 atoms, 320 k-points, bands at 4 k-points): 7 s on 4 vCPUs (Intel Xeon Platinum 8259CL).", "Our DFT code, r²SCAN DFPT Γ-point phonons, permittivity and Born charges with their ground state (4 atoms, 196 k-points, 196-point k-mesh for the density and further k-points of its own for the field's response): 15 s on 4 vCPUs (Intel Xeon 6975P-C).", "pydefect, finite-size charge corrections, 8 runs: 2 s each on 4 vCPUs, summing to 16 s.", "Its runs, timed or not, include those on the perfect crystal, and the semilocal search for the defect's structures."]}}